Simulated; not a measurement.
{"formula": "YIrIn", "space_group": "P-62m", "property": "relaxed structure and formation energy", "method": {"name": "r²SCAN", "program": "our DFT code", "known_error": "On alloys and other crystals with few anions or none in our tests, it missed measured formation enthalpies by 0.05 eV per atom and volumes by 1.5% on average. Its competing phases and elements may have used any of our builds. Put on one zero, their energies agreed within 0.13 meV per atom in nine of ten, but about one magnetic run in fifty ended in another state."}, "notes": ["A learned potential took the relaxation's first steps, and DFT finished it. No distortion of lower symmetry was looked for, except any that an order of spins or orbitals brings, so the crystal may be unstable against one.", "The values with spin–orbit coupling rest on a further run, with no atom moved. All the others leave it out. In our tests on six compounds, our DFT code and VASP differed by 0.01 eV per atom on average in the coupling's effect on the formation energy.", "The hull is built from a list of measured and predicted phases of these elements, in the same method. Most of those were relaxed by a learned potential and then loosely by DFT, which in a few left the potential's cell as it was.", "In our tests the cohesive energies of 22 transition metals missed by 0.4 eV per atom on average, and a compound carries its elements' errors in proportion.", "The states at the Fermi level are averaged over about 0.1 eV.", "A label such as Ir1 counts that element's sites, in the structure's order.", "The formation energy is relative to hcp Y (ferromagnetic in r²SCAN, unlike the real metal; the moments lower that metal by about 40 meV per Y atom), fcc Ir and tetragonal In."], "values": {"formation_energy_eV_per_atom": -0.803, "energy_above_hull_meV_per_atom": 6, "cohesive_energy_eV_per_atom": 5.35, "band_gap_eV": 0.0, "states_at_fermi_level_per_eV_per_atom": 0.61, "unenhanced_sommerfeld_coefficient_mJ_per_K2_per_mol_of_atoms": 1.44, "density_g_per_cm3": 10.32, "volume_Å3_per_atom": 21.24, "magnetic_order": "none", "formation_energy_with_spin_orbit_eV_per_atom": -0.788, "band_gap_with_spin_orbit_eV": 0.0, "states_at_fermi_level_with_spin_orbit_per_eV_per_atom": 0.63, "dimensions_of_bonding": 3, "is_polar": false, "nearest_neighbours_Å": {"Ir–In": 2.75, "Y–Ir": 3.01}, "neighbours": {"Y": "5 Ir (4 at 3.01 and 1 at 3.03 Å) and 6 In (2 at 3.21 and 4 at 3.31 Å)", "Ir1": "6 In at 2.75 Å and 3 Y at 3.03 Å", "Ir2": "3 In at 2.82 Å and 6 Y at 3.01 Å", "In": "4 Ir (2 at 2.75 and 2 at 2.82 Å), 6 Y (2 at 3.21 and 4 at 3.31 Å) and 2 In at 3.30 Å"}, "shortest_distances_of_other_pairs_Å": {"Y–Y": 3.92, "Ir–Ir": 3.97}, "lowest_mixture_of_other_formulas": [{"formula": "Y3Ir2In4", "space_group": "P-6", "share_of_atoms": 0.75, "formation_energy_eV_per_atom": -0.767, "structure_is_by_analogy": true}, {"formula": "YIr2", "space_group": "Fd-3m", "share_of_atoms": 0.25, "formation_energy_eV_per_atom": -0.872, "structure_is_from": "the Materials Project"}], "energy_above_that_mixture_meV_per_atom": -9}, "structure": {"cell": {"a": 7.461, "c": 3.966}, "sites": [["Y", "3f", 0.4065, 0, 0], ["Ir", "1a", 0, 0, 0], ["Ir", "2d", "1/3", "2/3", 0.5], ["In", "3g", 0.7446, 0, 0.5]], "relaxed_in": "r²SCAN", "before_relaxation": {"source": "a calculated one from the Alexandria database", "space_group": "P-62m", "cell": {"a": 7.53, "c": 3.962}, "sites": [["Y", "3f", 0.4053, 0, 0], ["Ir", "1a", 0, 0, 0], ["Ir", "2d", "1/3", "2/3", 0.5], ["In", "3g", 0.743, 0, 0.5]]}}, "notes_on_the_results": {"notes": ["The crystal lies 6 meV per atom above another structure of this formula, one built by analogy with a form of YIrGa, in space group Pnma. That structure has a formation energy of −0.808 eV per atom and 21.3 Å³ per atom, and is listed with 12 atoms in its primitive cell. On its own mesh of k-points, that structure's gap is zero in r²SCAN.", "The relaxed crystal is itself among the listed phases, one built by analogy with a form of TbIrIn.", "No lower state came from starting with parallel or opposed spins."]}, "run_times": {"relaxation_and_ground_state": ["The learned potential PET-MAD, first guess at the structure, which DFT may not use (9 atoms): 10 s on 4 vCPUs (Intel Xeon).", "Our DFT code, r²SCAN single point, 10 runs (9 atoms): from 10 s (225 k-points, light settings) to 21 s (225 k-points, spin-polarised, light settings) on 4 vCPUs (AMD EPYC), summing to 2.6 min.", "Our DFT code, r²SCAN single point, 3 runs (18 atoms, spin-polarised, light settings): from 17 s (5×5×5 k-mesh) to 30 s (162 k-points) on 16 vCPUs (AMD EPYC), summing to 67 s.", "Our DFT code, r²SCAN relaxation (9 atoms, 225 k-points, 5 steps): 21 s on 4 vCPUs (AMD EPYC).", "Our DFT code, r²SCAN relaxation (9 atoms, 637 k-points, 5 steps): 15 s on 16 vCPUs (AMD EPYC).", "Our DFT code, r²SCAN single point with band energies (9 atoms, 270 k-points, bands at 128 k-points): 12 s on 16 vCPUs (AMD EPYC).", "Our DFT code, r²SCAN single point with density of states (9 atoms, 128 k-points, 1,024-point k-mesh for the density of states): 23 s on 4 vCPUs (AMD EPYC).", "Our DFT code, r²SCAN+SOC single point with density of states (9 atoms, 128 k-points, 1,024-point k-mesh for the density of states): 18 s on 16 vCPUs (AMD EPYC).", "Together these used 44 vCPU-minutes."]}}